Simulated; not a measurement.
{"formula": "Ni3TeO6", "space_group": "P2_1/c", "property": "band gap and magnetic moments under pressure", "method": {"name": "r²SCAN+U (U = 2.4 eV on Ni), from cells of slightly less and more volume with the shape and atoms relaxed, at 0 K", "program": "dft", "known_error": "In our tests of r²SCAN on nine mostly stiff crystals without moments, the gap's dE/d ln V was on average 1.0 eV from the measured one and its dE/dP 7 meV per GPa, though a soft crystal's error per GPa can be many times that, and those tests say nothing of a magnet's slopes."}, "notes": ["The slopes leave out spin–orbit coupling, which can change them.", "The remaining notes are on the crystal's structure and ground state.", "In our tests on oxides of divalent Mn or Ni, the gap in r²SCAN with a U was mostly too narrow, by up to 1.8 eV.", "r²SCAN+U can choose the wrong magnetic order, or give one to a crystal that really has none."], "structure": {"cell": {"a": 5.152, "b": 5.235, "c": 9.172, "beta": 123.27}, "sites": [["Ni", "2a", 0, 0, 0], ["Ni", "4e", 0.2041, 0.0472, 0.7068], ["Te", "2d", 0.5, 0, 0.5], ["O", "4e", 0.1437, 0.1783, 0.4648], ["O", "4e", 0.2203, 0.7082, 0.3969], ["O", "4e", 0.4068, 0.0984, 0.2734]], "relaxed_in": "r²SCAN+U (U = 2.4 eV on Ni)", "starting_structure": "a calculated one from the Open Quantum Materials Database"}, "values": {"gap_slope_with_pressure_meV_per_GPa": 27.5, "gap_slope_with_log_volume_eV": -4.28, "least_direct_gap_slope_with_log_volume_eV": -4.28, "log_moment_slope_with_log_volume": 0.04, "hydrostatic_bulk_modulus_GPa": 156}, "ground_state": {"method": "r²SCAN+U", "program": "dft", "energy_above_hull_meV_per_atom": 66, "band_gap_eV": 2.46, "band_gap_with_spin_orbit_eV": 2.47, "magnetic_order": "antiferromagnetic"}, "notes_on_the_results": {"notes": ["With 2% less and more volume (steps of 0.02 in ln V), and the shape and atoms relaxed, in the same magnetic order, the pressure changes by +3.30 and −2.93 GPa, which is a bulk modulus of 156 GPa. Each 1% of volume changes a by 0.24%, b by 0.22% and c by 0.46%, and the angles too.", "The r²SCAN+U gap changes by +86 meV when squeezed and by −85 meV when stretched, so dE/d ln V is −4.28 eV and dE/dP is 27.5 meV per GPa.", "The gap stays direct, so the least direct gap has nearly the same slope.", "The integral of the spin density's size, which is 0.59 μB per atom, changes by −0.08% when squeezed and by +0.07% when stretched, so d ln m/d ln V is 0.04.", "The remaining notes are on the crystal's structure and ground state.", "The crystal lies 66 meV per atom above another structure of this formula, a measured one (COD 2211031) in space group R3."]}, "run_times": {"this_property": ["r²SCAN+U relaxation in a fixed cell, 9 runs (40 atoms, 96 k-points, spin-polarised): from 63 s (2 steps) to 3.1 min (4 steps) on 16 vCPUs (Intel Xeon), summing to 18 min.", "r²SCAN+U single point with band energies, 3 runs (40 atoms, 96 k-points, spin-polarised): from 49 s (bands at 34 k-points) to 2.1 min (bands at 56 k-points) on 16 vCPUs (Intel Xeon), summing to 4.0 min.", "Together these used 5.9 vCPU-hours."]}}